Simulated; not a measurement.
{"formula": "Sc5GeS4", "space_group": "I4/m", "property": "optical response and colour of a metal", "method": {"name": "r²SCAN", "program": "dft", "known_error": "In our tests on 21 metals, its reflectance near 633 nm missed the measured one by 4 percentage points in the median, but by 19 to 28 in copper, TiN and AuAl₂, and in an earlier test by 38 in VN."}, "notes": ["The spectrum is that of independent particles, without local fields or spin–orbit coupling. The free electrons' damping isn't calculated, but taken as 0.1 eV. The transitions between bands are smeared by 0.1 eV, and their lifetimes, which would smooth peaks and dips, are left out.", "A reflectance is a flat surface's at normal incidence, and the colour is that of its mirror reflection in daylight. They and ε are means over polarisations. The film is free-standing and has that mean ε, and the sunlight is AM1.5G. The sphere is far smaller than the wavelength, and a value for a range is a mean over photon energy. The dip is the lowest clear local minimum from 390 to 750 nm, and its place is only rough.", "The lowest plasmon is taken as the first energy at which ε₁ rises through zero with an ε₂ under 2, or under 5 if that zero is sharp. The strongest peak of energy loss can lie far higher. Over 8 eV ε₁ often grazes zero, so the plasmon can be many eV wide, and another zero could have counted. Its energy hasn't been tested against measurement."], "structure": {"cell": {"a": 8.351, "c": 5.269}, "sites": [["Sc", "2a", 0, 0, 0], ["Sc", "8h", 0.2007, 0.4003, 0], ["Ge", "2b", 0, 0, 0.5], ["S", "8h", 0.0998, 0.6986, 0]], "relaxed_in": "r²SCAN", "starting_structure": "a calculated one from the Alexandria database"}, "values": {"unscreened_plasma_energy_of_free_electrons_eV": 4.82, "least_unscreened_plasma_energy_over_polarisations_eV": 4.62, "polarisation_of_plasmon_and_onset": "along c", "lowest_plasmon_eV": 18.89, "interband_onset_eV": null, "reflectance_percent": {"450 nm": 34, "550 nm": 32, "633 nm": 26, "650 nm": 25}, "permittivity_at_633_nm": {"ε1": 4.4, "ε2": 5.8}, "dip_in_reflectance": {"wavelength_nm": 720, "reflectance_percent": 19}, "interband_ε2": {"0.5 eV": 24, "0.75 eV": 6.4, "1 eV": 3.0, "1.25 eV": 2.0, "1.5 eV": 2.3, "2 eV": 5.9, "3 eV": 7.0, "5 eV": 5.2}, "colour_CIELAB": {"L*": 63, "a*": -6, "b*": -3, "C*": 6}, "sunlight_absorbed_by_an_opaque_piece_percent": 50, "daylight_through_a_10_nm_film_percent": 48, "width_of_hyperbolic_range_eV": 0.0, "absorption_of_a_small_sphere_in_water_um2_per_um3": {"400 to 700 nm": 19, "700 to 1350 nm": 20}, "mean_interband_ε2_from_800_to_2500_nm": 5.4}, "ground_state": {"method": "r²SCAN", "program": "dft", "energy_above_hull_meV_per_atom": 5, "magnetic_order": "none"}, "notes_on_the_results": {"notes": ["The free electrons' plasma energy is 4.82 eV (4.6 across c and 5.2 along c). The plasmon is given for light polarised along c, where the crystal conducts best. That polarisation's ε₁ first rises through zero at 1.64 eV, but with an ε₂ of 3.6 that is too damped to count as a plasmon. With such a loss a zero counts only if its width is under a fifth of its energy, and this one's width is 0.48 eV. The lowest zero that is sharp, or has little loss, is the plasmon at 18.89 eV. By axis, the lowest plasmons are: 1.63 eV across c and none under 8 eV (a zero at 1.64 eV is too damped) along c.", "Up to 8 eV, the mean ε₂ of the transitions between bands has local peaks of 8.9 at 2.5 eV and 7.1 at 5.9 eV. For light polarised along c, the ε₂ of the transitions between bands is already over 1 at 0.3 eV, the lowest energy that is looked at, so no onset is given. A clear window, in which it stays under 1 just above the plasmon, is looked for only where the plasmon lies under 5 eV.", "Between 0.5 and 5 eV, a small sphere of it in water absorbs with its most prominent peak at 1.46 eV, where its cross-section for each volume is 54 μm² per μm³ and ε is −3.4 + 2.8i. The sphere's plasmon needs ε₁ near −3.5 and a small ε₂.", "From 7.87 eV to 8 eV, the highest that is looked at, ε₁ is negative for one polarisation and positive for another. But to count as hyperbolic it has to be larger in size than ε₂ in both, and no such range is 0.05 eV wide. Within that stretch it comes nearest at 7.99 eV, where ε is −0.16 + 5.7i across c and 0.68 + 5.8i along c."]}, "run_times": {"this_property": ["r²SCAN single point with independent-particle optics (10 atoms, 320 k-points, 79 empty bands): 38 min on 4 vCPUs (AMD EPYC)."]}}